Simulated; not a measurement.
{"formula": "Na2NiH4", "space_group": "I4/mmm", "property": "spin–orbit splittings at the band edges", "method": {"name": "r²SCAN with spin–orbit coupling", "program": "dft", "known_error": "In our tests on 11 semiconductors with no atom heavier than tellurium, r²SCAN's split-off energies were typically 5% under the measured ones (in Carrier and Wei, arXiv:cond-mat/0403409), while its gaps are usually too narrow, and its spin splittings have had only one test against measurement (Sakano et al., arXiv:1205.3005)."}, "notes": ["The bands, and so the gap, were made self-consistent with spin–orbit coupling, with no atom moved.", "The crystal has an inversion, which with time reversal keeps every level twofold, so no band's spins are split.", "Coordinates of k are in the reciprocal axes of the conventional cell.", "The remaining notes are on the crystal's structure and ground state.", "The gap in r²SCAN is typically 20 to 30% too narrow, by our tests."], "values": {"r²SCAN_gap_without_the_coupling_eV": 1.4, "r²SCAN_gap_with_the_coupling_eV": 1.38, "valence_top_at": "zone-boundary point k = (0, 0, 1)", "conduction_bottom_at": "zone-boundary point k = (0, 0, 1)", "valence_spin_splitting_meV": 0, "valence_spin_splitting_coefficient_α_eV_Å": 0, "conduction_spin_splitting_meV": 0, "conduction_spin_splitting_coefficient_α_eV_Å": 0}, "structure": {"cell": {"a": 5.112, "c": 6.355}, "sites": [["Na", "4d", 0, 0.5, 0.25], ["Ni", "2a", 0, 0, 0], ["H", "8h", 0.2095, 0.2095, 0]], "relaxed_in": "r²SCAN", "starting_structure": "a calculated one from the Alexandria database"}, "ground_state": {"method": "r²SCAN", "program": "dft", "energy_above_hull_meV_per_atom": 18, "magnetic_order": "none"}, "notes_on_the_results": {"notes": ["Without the coupling, neither edge is a threefold level that lies clear of the other bands, so no split-off energy is given."]}, "run_times": {"this_property": ["r²SCAN+SOC single point with band energies (7 atoms, 5×5×5 k-mesh, with a search for the band edges over many further k-points): 5 s on 16 vCPUs (Intel Xeon)."]}}